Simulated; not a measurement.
{"formula": "TaVRu", "space_group": "I4mm", "property": "altermagnetism and spin splitting", "method": {"name": "r²SCAN", "program": "dft", "known_error": "Its classing of a given order agreed with a second analysis for all 137 antiferromagnets in our tests, so it is as sure as the calculated order and structure."}, "notes": ["The values leave out spin–orbit coupling."], "caution": "The crystal's structure or ground state is in some doubt; see the notes after the results.", "values": {"is_altermagnet": false, "largest_spin_moment_within_a_sphere_μB": 0.45}, "structure": {"cell": {"a": 3.084, "c": 9.398}, "sites": [["Ta", "2a", 0, 0, 0], ["V", "2a", 0, 0, 0.3312], ["Ru", "2a", 0, 0, 0.6714]], "relaxed_in": "r²SCAN", "starting_structure": "a calculated one from the Alexandria database"}, "ground_state": {"method": "r²SCAN", "program": "dft", "energy_above_hull_meV_per_atom": 56, "magnetic_order": "antiferromagnetic", "kind_of_order_is_decided_in_this_method": false}, "notes_on_the_results": {"notes": ["In the calculated order, spins are parallel out to 4.36 Å, and opposed in all of the V–V pairs at 5.18 Å and in none at 6.17 Å. The real crystal's pattern can be another.", "It isn't an altermagnet, since a translation takes one spin's atoms to the other's, which makes the two spins' bands the same at every k-point. None of the orders that were searched is one.", "The remaining notes are on the crystal's structure and ground state.", "The magnetic order is undecided, since the lowest states are too close to rank with confidence. DFT often gives a metal weak moments that the real one lacks, so this one's may not be real."]}}